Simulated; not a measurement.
{"formula": "C12H15N3S2", "space_group": "Cc", "property": "band gap under pressure", "method": {"name": "r²SCAN+rVV10, from cells of slightly less and more volume with the shape and atoms relaxed, at 0 K", "program": "dft", "known_error": "In our tests of r²SCAN on nine mostly stiff crystals without moments, the gap's dE/d ln V was on average 1.0 eV from the measured one and its dE/dP 7 meV per GPa, though a soft crystal's error per GPa can be many times that."}, "notes": ["Its molecules, chains or layers are only weakly bound to one another, so the modulus, and any slope per GPa, is rough.", "The remaining notes are on the crystal's structure and ground state.", "In a crystal of molecules, the gap in r²SCAN+rVV10 was typically 35 to 45% narrower than by G₀W₀ in our tests."], "caution": "Some of these results are doubtful; see the notes after them.", "values": {"gap_slope_with_pressure_meV_per_GPa": -16.1, "gap_slope_with_log_volume_eV": 0.19, "least_direct_gap_slope_with_log_volume_eV": 0.1, "hydrostatic_bulk_modulus_GPa": 11.6}, "structure": {"cell": {"a": 11.293, "b": 11.776, "c": 9.676, "beta": 108.08}, "sites": [["C", "4a", 0, 0.0062, 0], ["C", "4a", 0.002, 0.4217, 0.4792], ["C", "4a", 0.0162, 0.3628, 0.6097], ["C", "4a", 0.051, 0.0904, 0.1234], ["C", "4a", 0.0919, 0.3766, 0.421], ["C", "4a", 0.1563, 0.2931, 0.5196], ["C", "4a", 0.1623, 0.2178, 0.7673], ["C", "4a", 0.2243, 0.2918, 0.8992], ["C", "4a", 0.2574, 0.2736, 0.3648], ["C", "4a", 0.3351, 0.3589, 0.8851], ["C", "4a", 0.3676, 0.0261, 0.1205], ["C", "4a", 0.3906, 0.437, 0.0145], ["H", "4a", 0.0739, 0.0516, 0.4919], ["H", "4a", 0.0863, 0.0475, 0.2286], ["H", "4a", 0.0881, 0.1668, 0.7864], ["H", "4a", 0.1274, 0.1403, 0.108], ["H", "4a", 0.1546, 0.3494, 0.918], ["H", "4a", 0.2301, 0.1601, 0.7459], ["H", "4a", 0.2546, 0.2357, 0.994], ["H", "4a", 0.3063, 0.4103, 0.7857], ["H", "4a", 0.3234, 0.2405, 0.3141], ["H", "4a", 0.297, 0.0123, 0.6591], ["H", "4a", 0.3182, 0.4949, 0.0264], ["H", "4a", 0.4066, 0.3002, 0.8728], ["H", "4a", 0.4199, 0.3864, 0.1147], ["H", "4a", 0.469, 0.448, 0.3962], ["H", "4a", 0.4788, 0.35, 0.6305], ["N", "4a", 0.1101, 0.2838, 0.635], ["N", "4a", 0.248, 0.2357, 0.4884], ["N", "4a", 0.4406, 0.109, 0.1883], ["S", "4a", 0.1532, 0.3799, 0.2795], ["S", "4a", 0.388, 0.0218, 0.4605]], "relaxed_in": "r²SCAN+rVV10", "starting_structure": "a measured one from the Crystallography Open Database"}, "ground_state": {"method": "r²SCAN+rVV10", "program": "dft", "energy_above_hull_meV_per_atom": 192, "band_gap_eV": 3.15, "magnetic_order": "none"}, "notes_on_the_results": {"notes": ["With 2% less and more volume (steps of 0.02 in ln V), and the shape and atoms relaxed, the pressure changes by +0.25 and −0.21 GPa, which is a bulk modulus of 11.6 GPa. Each 1% of volume changes a by 0.30%, b by 0.24% and c by 0.46%, and the angles too.", "The r²SCAN+rVV10 gap changes by −4 meV when squeezed and by +3 meV when stretched, so dE/d ln V is 0.19 eV and dE/dP is −16.1 meV per GPa.", "The least direct gap changes by −2 meV when squeezed and by +2 meV when stretched, so its dE/d ln V is 0.10 eV and its dE/dP is −8.9 meV per GPa.", "A slope of under 1 eV in the volume is within the method's error, so even its sign is unsure."]}, "run_times": {"this_property": ["r²SCAN+rVV10 relaxation in a fixed cell, 7 runs (64 atoms, 75 k-points): from 43 s (1 step) to 2.7 min (9 steps) on 16 vCPUs, summing to 10 min.", "r²SCAN+rVV10 single point with band energies, 3 runs (64 atoms, 18 k-points): from 30 s (bands at 33 k-points) to 41 s (bands at 53 k-points) on 16 vCPUs (Intel Xeon), summing to 1.8 min.", "Together these used 3.2 vCPU-hours."]}}